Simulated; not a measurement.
{"material": "amorphous SiO₂/largely crystalline HfO₂ with an oxide layer of 50% In and 50% La, at 10.9×10¹⁴ cations/cm²", "family": "thinner and thicker dipole layers between amorphous silica and largely crystalline hafnia", "design": {"dopant": "In", "codopant": "La", "share": 50, "cations": 12}, "added_cations_1e14_per_cm2": {"In": 5.44, "La": 5.44}, "method": "Learned potentials made this structure. NEP89 quenched the two films, and PET-MAD relaxed them, and then, with every mass set to 25 u, melted the middle of the stack at 5000 K, held it at 3200 K for 4.5 ps, cooled it to 1400 K in 9 ps and then to 100 K, and relaxed it. r²SCAN at 500 eV (PAW, Γ point, dipole correction) then relaxed it for up to 12 steps, towards 0.12 eV/Å. Atoms tagged 0 stayed where the potentials put them, and those tagged 2 moved as one body. The undoped stacks' and crystalline oxides' values were calculated beforehand in the DFT code, with the same PAW files. A threshold shift is the vacuum step of a blank, which is the same stack with a layer of HfO₂, less this stack's. The blank's layer has as many cations as this one. What HSE06 adds to the blank is taken from a blank with eight. No cell was tested for whether bonds still join the silica to the hafnia.", "check_against_measurements": "At this dose the method failed its check. With La, Al and Y, mean shifts from the blank were 0.37 V off, where predicting no shift gives 0.29, though the three came out in the measured order. From the stack with no layer, which wasn't the check's zero, they were 0.20 V off. The measured values were interpolated or scaled from other doses, and the other elements and quantities are unchecked at this one. No measured shift was compared for In. Measured with La alone, in other stacks: −55 mV for each 10¹⁴/cm² (Suarez-Segovia et al., IEEE Electron Device Letters), and −0.35 V from a cap of unknown dose (Sato et al., VLSI Symposium 2008).", "limits": "There is no silicon channel, gate metal or fixed charge, and the layer was put at the interface by hand. The potentials have no explicit long-range electrostatics. PET-MAD's energies favour large dipoles more than r²SCAN's do, so it probably exaggerates differences between layers. The slab's free faces can set its gap. The melt's height is fixed by an assumed volume for each oxide, which the added thickness mostly repeats.", "note": "This is one small glass. Its step scatters from glass to glass by 0.6 to 1.2 V, depending on the layer, so only the mean of many is a prediction. A state's shares are as the DFT code divides it among the atoms, and another division would give other shares.", "zero_of_the_shifts": "The blank only adds HfO₂ to HfO₂, which should shift nothing, yet its vacuum step lies 0.41 ± 0.05 V from that of the stack with no layer, for an unknown cause. So the zero of these shifts is unsure by about that much, and those from the blank were mostly more negative than the measured ones.", "threshold_shift_of_all_cells_V": {"mean": -0.712, "standard_error": 0.066, "cells": 126, "mean_from_the_stack_with_no_layer": -0.309}, "r2SCAN": {"vacuum_step_hafnia_less_silica_eV": -1.004, "slab_gap_eV": 3.1, "highest_filled_state_shares": {"O": 0.92, "Si": 0.01, "Hf": 0.0, "La": 0.06, "In": 0.01}, "lowest_empty_state_shares": {"O": 0.56, "Si": 0.04, "Hf": 0.03, "La": 0.03, "In": 0.34}, "threshold_shift_V": -0.874, "largest_force_left_eV_per_angstrom": 0.064, "dopants": {"In": {"effective_coordination_number": 4.41, "oxygen_bond_angstrom": 2.114, "share_of_its_oxygens_on_Si": 0.54, "share_of_its_oxygens_on_Hf": 0.25}, "La": {"effective_coordination_number": 5.44, "oxygen_bond_angstrom": 2.416, "share_of_its_oxygens_on_Si": 0.34, "share_of_its_oxygens_on_Hf": 0.52}}, "Si_O_Si_bridges": 41, "oxygens_on_one_Si": 15, "O_O_bonds": 0}, "structure_from_the_learned_potentials": {"cell_angstrom": [10.5, 10.5, 31.0], "elements": "O O O O O O Si O O O O Si O Si O O O O O O Si Si O O O Si O O Si Si O O Si O O O Si Si O O O Si O Si O Si O O O O O Si Si Si O O Si Si O Si O Si O Si O O O Si O O O Si O O O Hf O O O Hf Hf Hf O O O Hf Hf O O O O O O O O O O O Hf O O Hf O Hf O Hf O O Hf Hf O O Hf O O Hf Hf Hf O O O O O Hf Hf Hf O O O O O O Hf O O O Hf Hf O O Hf Hf O O O La O O O O O La In In O O O O O La O O O O La In In O In In La O La O", "tags": "100011010110110101000100011010111101001101001011100110001101101100100010121122221211212212122221111112212112212121122112222121111212211211122212111111111111111111111111111111", "positions_angstrom": [[7.375, 6.148, 12.218], [0.661, 9.747, 8.334], [6.392, 0.08, 6.07], [7.056, 6.276, 7.959], [7.711, 3.394, 11.944], [6.641, 4.174, 9.679], [3.548, 4.322, 8.581], [3.188, 5.697, 15.071], [1.014, 5.761, 5.712], [1.222, 10.269, 10.926], [9.323, 7.656, 12.434], [2.032, 4.522, 6.01], [3.721, 2.632, 11.981], [6.776, 9.478, 10.104], [0.21, 8.219, 6.216], [8.57, 2.289, 9.677], [8.786, 9.761, 7.059], [3.503, 4.988, 10.093], [6.623, 9.384, 8.484], [3.448, 2.837, 9.229], [7.683, 5.137, 8.89], [8.443, 1.632, 16.156], [4.848, 4.446, 7.612], [6.923, 8.059, 6.134], [3.56, 4.6, 5.359], [0.446, 7.175, 9.536], [1.599, 4.012, 11.857], [0.083, 6.417, 8.123], [1.756, 9.726, 9.533], [8.781, 2.547, 8.084], [5.338, 9.587, 10.968], [3.798, 5.046, 12.649], [3.16, 6.23, 13.569], [5.201, 0.97, 13.835], [0.452, 0.403, 5.956], [9.716, 4.935, 12.719], [10.4, 6.648, 6.513], [6.131, 1.59, 6.637], [0.678, 6.021, 10.652], [1.451, 6.311, 13.199], [1.228, 3.154, 5.562], [0.666, 5.315, 12.073], [7.602, 1.926, 7.196], [0.953, 1.858, 6.523], [9.64, 8.025, 10.076], [5.069, 4.354, 6.005], [8.588, 5.781, 10.078], [7.611, 0.917, 14.979], [6.1, 1.78, 10.469], [2.431, 1.623, 7.132], [10.278, 2.245, 7.577], [6.267, 10.472, 14.619], [7.235, 2.863, 10.467], [3.51, 1.493, 8.324], [5.62, 2.829, 5.685], [5.017, 1.381, 7.79], [8.502, 7.111, 11.066], [8.207, 4.701, 15.7], [8.871, 6.285, 6.026], [3.21, 4.074, 11.468], [5.557, 9.924, 15.941], [7.275, 6.494, 6.368], [7.072, 7.911, 10.666], [8.058, 4.758, 12.739], [2.263, 4.556, 7.622], [8.531, 4.134, 7.952], [7.962, 10.319, 10.72], [10.399, 9.663, 6.889], [6.222, 5.468, 5.613], [3.064, 0.186, 9.133], [7.695, 8.637, 17.728], [7.186, 9.444, 6.949], [3.804, 8.04, 17.885], [4.089, 10.259, 25.629], [2.424, 6.277, 20.051], [7.682, 5.436, 20.567], [9.326, 2.612, 23.628], [7.585, 7.819, 25.584], [7.591, 10.262, 25.632], [5.836, 3.86, 25.212], [5.84, 2.686, 21.447], [7.588, 1.201, 24.107], [6.164, 4.281, 19.883], [7.575, 1.475, 21.773], [4.087, 2.566, 25.579], [0.59, 0.032, 20.399], [4.092, 6.446, 24.106], [9.338, 0.082, 23.818], [5.971, 6.787, 20.069], [4.086, 5.009, 25.637], [3.825, 9.152, 21.17], [2.332, 2.606, 23.626], [0.592, 5.006, 25.641], [9.333, 7.86, 23.626], [5.84, 0.083, 23.814], [4.602, 2.472, 16.859], [0.552, 9.191, 21.895], [0.852, 8.035, 16.253], [2.401, 2.581, 21.459], [7.458, 9.191, 21.387], [1.843, 3.47, 16.721], [5.841, 9.111, 25.204], [5.834, 2.609, 23.623], [4.347, 5.485, 20.167], [7.586, 5.011, 25.641], [9.341, 2.743, 21.509], [4.261, 4.758, 18.28], [0.582, 2.564, 25.582], [9.335, 3.861, 25.216], [5.67, 8.266, 21.421], [5.84, 5.33, 23.822], [4.163, 1.54, 22.016], [7.588, 6.449, 24.111], [7.65, 6.743, 22.059], [2.011, 1.139, 14.698], [2.342, 9.108, 25.204], [0.592, 6.443, 24.109], [9.234, 8.169, 21.53], [9.258, 4.157, 19.935], [2.348, 7.855, 23.619], [7.581, 2.568, 25.584], [4.095, 7.817, 25.577], [9.34, 5.334, 23.829], [2.255, 7.873, 21.493], [4.088, 1.197, 24.104], [0.588, 5.296, 20.327], [0.568, 6.636, 21.929], [9.743, 1.538, 19.814], [0.609, 1.375, 21.978], [0.597, 7.814, 25.576], [1.719, 8.848, 19.658], [2.34, 5.328, 23.819], [9.339, 9.112, 25.209], [9.552, 9.34, 19.768], [9.305, 6.691, 20.083], [0.59, 10.255, 25.635], [5.96, 3.318, 18.002], [3.429, 9.721, 19.085], [9.222, 5.993, 15.711], [2.336, 0.08, 23.815], [0.587, 1.196, 24.109], [2.338, 3.86, 25.212], [2.442, 0.996, 20.013], [5.841, 7.858, 23.619], [9.815, 0.91, 16.652], [9.669, 7.649, 17.884], [10.375, 9.484, 14.201], [4.03, 3.933, 21.349], [8.991, 3.208, 15.795], [7.537, 1.936, 17.494], [2.462, 0.251, 17.549], [7.551, 0.192, 19.42], [1.049, 10.245, 15.817], [10.253, 7.443, 14.401], [3.982, 7.565, 13.227], [6.804, 9.308, 13.616], [5.482, 9.534, 19.361], [7.628, 3.977, 21.902], [0.621, 3.876, 21.757], [9.781, 10.058, 12.017], [7.489, 4.596, 14.249], [4.112, 6.745, 21.957], [1.845, 8.06, 9.579], [5.726, 1.902, 19.537], [3.38, 2.67, 14.702], [2.902, 2.298, 18.082], [4.893, 0.952, 11.803], [7.196, 4.685, 16.972], [5.734, 8.532, 17.413], [5.823, 7.926, 12.463], [2.495, 6.028, 17.21], [1.831, 3.492, 19.598], [10.376, 3.18, 17.907], [0.399, 5.544, 18.25]]}, "structure_after_r2SCAN": {"cell_angstrom": [10.5, 10.5, 31.0], "elements": "O O O O O O Si O O O O Si O Si O O O O O O Si Si O O O Si O O Si Si O O Si O O O Si Si O O O Si O Si O Si O O O O O Si Si Si O O Si Si O Si O Si O Si O O O Si O O O Si O O O Hf O O O Hf Hf Hf O O O Hf Hf O O O O O O O O O O O Hf O O Hf O Hf O Hf O O Hf Hf O O Hf O O Hf Hf Hf O O O O O Hf Hf Hf O O O O O O Hf O O O Hf Hf O O Hf Hf O O O La O O O O O La In In O O O O O La O O O O La In In O In In La O La O", "tags": "100011010110110101000100011010111101001101001011100110001101101100100010121122221211212212122221111112212112212121122112222121111212211211122212111111111111111111111111111111", "positions_angstrom": [[7.449, 6.104, 12.185], [0.661, 9.747, 8.334], [6.392, 0.08, 6.07], [7.056, 6.276, 7.959], [7.703, 3.35, 11.926], [6.642, 4.176, 9.681], [3.548, 4.322, 8.581], [3.382, 5.438, 14.927], [1.014, 5.761, 5.712], [1.227, 10.244, 10.918], [9.439, 7.553, 12.402], [2.032, 4.522, 6.01], [3.764, 2.509, 11.901], [6.827, 9.432, 10.096], [0.21, 8.219, 6.216], [8.575, 2.288, 9.67], [8.786, 9.761, 7.059], [3.547, 4.989, 10.064], [6.623, 9.384, 8.484], [3.448, 2.837, 9.229], [7.683, 5.137, 8.89], [8.764, 1.514, 15.918], [4.848, 4.446, 7.612], [6.923, 8.059, 6.134], [3.56, 4.6, 5.359], [0.498, 7.163, 9.52], [1.657, 3.895, 11.717], [0.083, 6.417, 8.123], [1.763, 9.717, 9.525], [8.781, 2.547, 8.084], [5.382, 9.49, 10.947], [3.906, 4.904, 12.531], [3.282, 6.066, 13.467], [5.46, 0.911, 13.747], [0.452, 0.403, 5.956], [9.795, 4.825, 12.611], [10.4, 6.648, 6.513], [6.131, 1.59, 6.637], [0.756, 5.984, 10.597], [1.576, 6.144, 13.122], [1.228, 3.154, 5.562], [0.747, 5.202, 11.974], [7.602, 1.926, 7.196], [0.953, 1.858, 6.523], [9.696, 8.0, 10.061], [5.069, 4.354, 6.005], [8.64, 5.747, 10.05], [7.923, 0.802, 14.741], [6.094, 1.759, 10.414], [2.431, 1.623, 7.132], [10.278, 2.245, 7.577], [6.516, 10.398, 14.507], [7.227, 2.841, 10.444], [3.51, 1.493, 8.324], [5.62, 2.829, 5.685], [5.017, 1.381, 7.79], [8.585, 7.068, 11.045], [8.493, 4.589, 15.581], [8.871, 6.285, 6.026], [3.273, 3.949, 11.363], [5.902, 9.894, 15.895], [7.275, 6.494, 6.368], [7.168, 7.874, 10.634], [8.13, 4.709, 12.684], [2.263, 4.556, 7.622], [8.531, 4.134, 7.952], [7.978, 10.309, 10.718], [10.399, 9.663, 6.889], [6.222, 5.468, 5.613], [3.064, 0.186, 9.133], [8.111, 8.476, 17.466], [7.186, 9.444, 6.949], [4.22, 7.857, 17.667], [4.503, 10.106, 25.386], [2.824, 6.103, 19.824], [8.078, 5.267, 20.343], [9.739, 2.46, 23.384], [7.999, 7.666, 25.34], [8.005, 10.109, 25.388], [6.25, 3.707, 24.968], [6.24, 2.522, 21.226], [8.002, 1.049, 23.863], [6.538, 4.101, 19.71], [7.988, 1.322, 21.522], [4.5, 2.413, 25.335], [1.005, -0.125, 20.149], [4.505, 6.293, 23.862], [9.752, -0.071, 23.574], [6.383, 6.617, 19.814], [4.499, 4.856, 25.394], [4.222, 8.983, 20.919], [2.745, 2.453, 23.383], [1.005, 4.853, 25.398], [9.747, 7.707, 23.382], [6.254, -0.07, 23.571], [4.926, 2.311, 16.693], [0.968, 9.042, 21.654], [1.236, 7.855, 16.048], [2.806, 2.423, 21.235], [7.873, 9.036, 21.136], [2.157, 3.241, 16.54], [6.254, 8.958, 24.96], [6.248, 2.457, 23.38], [4.75, 5.32, 19.964], [8.0, 4.858, 25.398], [9.745, 2.581, 21.272], [4.65, 4.608, 18.08], [0.995, 2.411, 25.338], [9.749, 3.708, 24.972], [6.091, 8.104, 21.155], [6.254, 5.178, 23.578], [4.572, 1.379, 21.781], [8.002, 6.296, 23.868], [8.042, 6.599, 21.813], [2.363, 0.935, 14.473], [2.756, 8.955, 24.961], [1.006, 6.29, 23.866], [9.643, 8.014, 21.294], [9.658, 3.99, 19.722], [2.761, 7.702, 23.376], [7.994, 2.415, 25.341], [4.509, 7.664, 25.334], [9.753, 5.181, 23.586], [2.659, 7.712, 21.256], [4.502, 1.044, 23.86], [0.991, 5.123, 20.119], [0.978, 6.486, 21.694], [10.151, 1.377, 19.569], [1.019, 1.213, 21.728], [1.01, 7.661, 25.332], [2.125, 8.666, 19.422], [2.754, 5.175, 23.576], [9.753, 8.96, 24.966], [9.968, 9.181, 19.532], [9.711, 6.524, 19.872], [1.003, 10.102, 25.391], [6.292, 3.145, 17.828], [3.83, 9.531, 18.846], [9.517, 5.862, 15.572], [2.75, -0.073, 23.572], [1.001, 1.043, 23.865], [2.751, 3.707, 24.968], [2.874, 0.827, 19.79], [6.255, 7.706, 23.376], [10.146, 0.821, 16.407], [10.072, 7.495, 17.688], [10.548, 9.364, 14.142], [4.414, 3.775, 21.143], [9.276, 3.098, 15.543], [7.873, 1.794, 17.266], [2.72, 0.047, 17.369], [7.959, 0.041, 19.181], [1.391, 10.084, 15.619], [10.494, 7.325, 14.286], [4.068, 7.433, 13.184], [6.959, 9.172, 13.53], [5.898, 9.335, 19.15], [8.044, 3.834, 21.692], [1.013, 3.726, 21.561], [9.802, 10.014, 12.038], [7.622, 4.565, 14.218], [4.532, 6.594, 21.711], [1.886, 8.056, 9.542], [6.109, 1.719, 19.33], [3.604, 2.599, 14.576], [3.233, 2.086, 17.898], [4.942, 0.846, 11.752], [7.586, 4.549, 16.925], [6.154, 8.353, 17.21], [5.902, 7.827, 12.415], [2.859, 5.894, 17.074], [2.199, 3.324, 19.395], [10.689, 3.032, 17.678], [0.782, 5.384, 18.043]]}, "run_times": ["melt and quench of 2 cells with the learned potential PET-MAD, 64 runs (174 atoms): 2,218 to 4,965 s each on 4 vCPUs (AMD EPYC, Intel Xeon).", "r²SCAN relaxation, 128 runs (174 atoms): 149 to 1,180 s each on 16 vCPUs (AMD EPYC, Intel Xeon).", "HSE06 single point, 4 runs (174 atoms): 470 to 795 s each on 16 vCPUs (AMD EPYC, Intel Xeon)."]}